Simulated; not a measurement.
{"material": "amorphous SiO₂/largely crystalline HfO₂ with an oxide layer of 75% Cs and 25% Ga", "family": "dipole layers between amorphous silica and largely crystalline hafnia", "design": {"dopant": "Ga", "codopant": "Cs", "share": 75}, "added_cations_1e14_per_cm2": {"Cs": 5.44, "Ga": 1.81}, "method": "Learned potentials made this structure. NEP89 quenched the two films, and PET-MAD relaxed them, and then, with every mass set to 25 u, melted the middle of the stack at 5000 K, held it at 3200 K for 4.5 ps, cooled it to 1400 K in 9 ps and then to 100 K, and relaxed it. r²SCAN at 500 eV (PAW, Γ point, dipole correction) then relaxed it for up to 12 steps, towards 0.12 eV/Å. Atoms tagged 0 stayed where the potentials put them, and those tagged 2 moved as one body. The undoped stacks' and crystalline oxides' values were calculated beforehand in the DFT code, with the same PAW files. A threshold shift is the vacuum step of a blank, which is the same stack with a layer of HfO₂, less this stack's.", "check_against_measurements": "This method missed its check: for six elements, differences between mean shifts were 0.32 V off, where 0.25 was allowed and predicting no change gives 0.44. That supports a large change's direction, and not its size. The other quantities are unchecked. No measured shift was compared for Cs. No measured shift was compared for Ga.", "limits": "There is no silicon channel, gate metal or fixed charge, and the layer was put at the interface by hand. The potentials have no explicit long-range electrostatics. PET-MAD's energies favour large dipoles more than r²SCAN's do, so it probably exaggerates differences between layers. The slab's free faces can set its gap. The melt's height is fixed by an assumed volume for each oxide, which the added thickness mostly repeats.", "note": "This is one small glass. Its step scatters from glass to glass by 0.6 to 1.2 V, depending on the layer, so only the mean of many is a prediction. A state's shares are as the DFT code divides it among the atoms, and another division would give other shares.", "zero_of_the_shifts": "The blank only adds HfO₂ to HfO₂, which should shift nothing, yet its vacuum step lies 0.26 ± 0.05 V from that of the stack with no layer, for an unknown cause. So the zero of these shifts is unsure by about that much, and those from the blank were mostly more negative than the measured ones.", "threshold_shift_of_all_cells_V": {"mean": -1.679, "standard_error": 0.126, "cells": 123, "mean_from_the_stack_with_no_layer": -1.419}, "r2SCAN": {"vacuum_step_hafnia_less_silica_eV": -1.169, "slab_gap_eV": 3.406, "highest_filled_state_shares": {"O": 0.94, "Si": 0.04, "Hf": 0.0, "Cs": 0.01, "Ga": 0.0}, "lowest_empty_state_shares": {"O": 0.46, "Si": 0.0, "Hf": 0.54, "Cs": 0.0, "Ga": 0.0}, "threshold_shift_V": 0.078, "largest_force_left_eV_per_angstrom": 0.126, "dopants": {"Cs": {"effective_coordination_number": 5.77, "oxygen_bond_angstrom": 3.155, "share_of_its_oxygens_on_Si": 0.63, "share_of_its_oxygens_on_Hf": 0.37}, "Ga": {"effective_coordination_number": 3.97, "oxygen_bond_angstrom": 1.844, "share_of_its_oxygens_on_Si": 0.5, "share_of_its_oxygens_on_Hf": 0.5}}, "Si_O_Si_bridges": 46, "oxygens_on_one_Si": 5, "O_O_bonds": 0}, "structure_from_the_learned_potentials": {"cell_angstrom": [10.5, 10.5, 30.0], "elements": "O O O Si O O Si Si O O O O O O Si O O Si Si O O O Si O O Si Si Si Si O O O Si Si O O O O O O O O O Si O Si O O O O O O Si Si Si O Si O Si O Si O O Si O Si Si O O O O O O O Hf Hf O O O Hf O O O Hf O Hf Hf O O O O Hf O Hf O O Hf O Hf O Hf O O Hf O Hf O O O O O O Hf O O O O Hf Hf Hf O O O O O Hf O Hf O O O Hf Hf Hf O O Hf O Hf O O O O O Cs Cs Cs Ga Cs O O Cs O O O Cs O Ga", "tags": "01010100010011000111100111110000001010000111001100110011100000001111001121211112211112222111111121111222212212222111221122211112121121122122112111111111111111", "positions_angstrom": [[1.491, 1.993, 8.776], [2.104, 4.26, 10.175], [9.067, 2.102, 5.27], [3.973, 8.768, 11.958], [9.126, 8.83, 7.428], [1.425, 7.013, 13.963], [10.117, 4.784, 8.152], [3.852, 3.66, 6.439], [1.049, 8.034, 7.495], [3.704, 7.924, 10.521], [8.272, 7.332, 5.428], [5.706, 0.946, 7.997], [7.484, 2.395, 9.416], [0.306, 10.115, 8.973], [5.2, 6.271, 7.054], [8.322, 10.027, 5.233], [3.523, 3.583, 7.999], [0.685, 0.969, 9.73], [1.776, 4.934, 11.636], [0.461, 4.175, 12.295], [5.87, 8.564, 9.195], [2.605, 4.09, 5.527], [10.39, 8.672, 8.43], [1.584, 0.702, 11.015], [8.455, 3.443, 11.64], [8.84, 2.956, 10.131], [6.674, 8.984, 10.546], [9.376, 4.53, 12.493], [1.323, 4.971, 5.902], [8.034, 4.657, 5.624], [4.728, 7.453, 6.048], [4.507, 6.543, 8.501], [7.152, 0.854, 8.748], [3.943, 8.838, 6.344], [4.062, 10.387, 11.535], [4.949, 4.838, 6.349], [9.666, 4.343, 9.648], [9.481, 3.463, 7.448], [6.614, 1.457, 5.551], [8.233, 0.871, 7.529], [0.058, 4.29, 5.162], [7.316, 10.4, 10.019], [3.072, 4.964, 12.594], [4.338, 8.056, 9.083], [1.112, 4.947, 7.53], [1.286, 8.006, 5.882], [9.833, 1.696, 10.234], [3.63, 2.189, 10.35], [4.82, 10.1, 5.917], [6.773, 6.34, 7.315], [8.862, 4.385, 14.002], [10.102, 7.638, 9.66], [9.26, 3.594, 5.831], [5.319, 1.043, 6.407], [2.695, 3.01, 9.298], [2.264, 8.905, 12.309], [3.078, 1.161, 11.584], [9.29, 6.03, 7.512], [9.034, 8.709, 5.803], [0.013, 8.662, 5.154], [8.076, 6.075, 6.431], [2.578, 8.879, 5.494], [1.52, 6.485, 5.405], [8.101, 0.973, 5.906], [4.213, 7.678, 13.211], [1.23, 7.715, 12.512], [9.38, 7.436, 11.118], [7.911, 8.009, 10.862], [3.565, 8.89, 7.923], [4.25, 2.17, 6.011], [2.935, 1.783, 13.013], [5.776, 8.831, 11.845], [7.01, 5.503, 24.14], [2.511, 3.955, 21.043], [4.298, 5.74, 24.24], [7.328, 8.885, 19.433], [10.436, 3.749, 16.396], [7.489, 9.286, 17.51], [4.07, 5.622, 15.292], [4.415, 1.838, 24.279], [8.322, 0.389, 24.282], [4.553, 3.322, 16.868], [9.513, 1.84, 18.249], [9.19, 5.456, 20.546], [0.476, 8.602, 18.695], [7.08, 7.431, 23.453], [1.516, 3.696, 22.67], [5.376, 7.453, 24.672], [0.096, 3.62, 24.259], [7.545, 4.102, 16.657], [8.482, 1.527, 15.563], [3.694, 5.243, 17.188], [1.197, 2.119, 19.396], [8.172, 0.72, 17.339], [8.457, 1.454, 21.893], [5.719, 7.751, 19.99], [9.672, 9.211, 24.075], [3.426, 5.952, 19.524], [5.28, 5.756, 20.045], [7.117, 4.734, 20.867], [0.292, 3.667, 18.312], [8.139, 8.189, 24.846], [8.425, 6.313, 22.308], [9.288, 5.24, 23.833], [5.805, 2.087, 22.846], [3.141, 2.852, 19.617], [2.829, 2.247, 23.197], [5.008, 5.527, 22.425], [0.741, 10.449, 20.954], [2.444, 5.153, 23.676], [3.093, 0.129, 24.439], [8.597, 9.144, 22.364], [6.5, 4.009, 22.691], [6.561, 1.526, 17.937], [3.379, 9.566, 22.12], [2.279, 6.668, 17.142], [10.371, 6.9, 24.319], [4.288, 9.067, 23.909], [6.156, 3.465, 17.892], [10.24, 8.791, 20.47], [4.745, 3.788, 24.754], [5.606, 0.148, 24.399], [8.133, 3.427, 23.738], [0.086, 5.205, 22.176], [1.143, 7.33, 20.969], [2.001, 7.302, 18.965], [9.494, 3.529, 20.125], [9.499, 1.932, 23.616], [2.326, 3.898, 18.007], [0.32, 0.483, 24.226], [8.659, 7.438, 19.918], [9.898, 1.477, 20.284], [6.942, 0.247, 22.773], [4.42, 9.684, 20.414], [5.038, 3.644, 19.701], [2.991, 7.481, 24.135], [1.802, 0.351, 22.706], [0.055, 5.586, 19.005], [1.408, 6.958, 22.928], [5.913, 8.902, 22.506], [0.451, 2.035, 22.141], [5.577, 5.588, 18.05], [0.95, 8.927, 23.042], [3.724, 0.971, 19.995], [6.542, 7.489, 14.733], [10.004, 6.83, 16.217], [0.17, 1.002, 13.493], [8.838, 3.385, 15.599], [5.216, 2.982, 14.048], [6.359, 10.332, 20.512], [10.196, 8.286, 12.257], [2.679, 0.308, 17.033], [8.922, 10.218, 19.655], [1.324, 6.491, 11.398], [3.317, 8.792, 19.06], [5.639, 5.015, 10.759], [9.058, 5.99, 11.816], [3.169, 6.328, 13.901]]}, "structure_after_r2SCAN": {"cell_angstrom": [10.5, 10.5, 30.0], "elements": "O O O Si O O Si Si O O O O O O Si O O Si Si O O O Si O O Si Si Si Si O O O Si Si O O O O O O O O O Si O Si O O O O O O Si Si Si O Si O Si O Si O O Si O Si Si O O O O O O O Hf Hf O O O Hf O O O Hf O Hf Hf O O O O Hf O Hf O O Hf O Hf O Hf O O Hf O Hf O O O O O O Hf O O O O Hf Hf Hf O O O O O Hf O Hf O O O Hf Hf Hf O O Hf O Hf O O O O O Cs Cs Cs Ga Cs O O Cs O O O Cs O Ga", "tags": "01010100010011000111100111110000001010000111001100110011100000001111001121211112211112222111111121111222212212222111221122211112121121122122112111111111111111", "positions_angstrom": [[1.491, 1.993, 8.776], [2.119, 4.232, 10.199], [9.067, 2.102, 5.27], [3.985, 8.841, 11.984], [9.126, 8.83, 7.428], [1.494, 6.983, 13.926], [10.117, 4.784, 8.152], [3.852, 3.66, 6.439], [1.049, 8.034, 7.495], [3.707, 8.058, 10.509], [8.272, 7.332, 5.428], [5.706, 0.946, 7.997], [7.507, 2.395, 9.42], [0.308, 10.116, 8.972], [5.2, 6.271, 7.054], [8.322, 10.027, 5.233], [3.523, 3.583, 7.999], [0.704, 0.961, 9.736], [1.801, 4.935, 11.651], [0.455, 4.238, 12.316], [5.909, 8.544, 9.162], [2.605, 4.09, 5.527], [10.39, 8.672, 8.43], [1.62, 0.679, 11.006], [8.496, 3.44, 11.653], [8.865, 2.946, 10.141], [6.682, 9.0, 10.52], [9.367, 4.615, 12.441], [1.323, 4.971, 5.902], [8.034, 4.657, 5.624], [4.728, 7.453, 6.048], [4.507, 6.543, 8.501], [7.152, 0.854, 8.748], [3.943, 8.838, 6.344], [4.055, 10.5, 11.808], [4.949, 4.838, 6.349], [9.703, 4.314, 9.644], [9.481, 3.463, 7.448], [6.614, 1.457, 5.551], [8.233, 0.871, 7.529], [0.058, 4.29, 5.162], [7.311, 10.421, 10.02], [3.114, 4.994, 12.584], [4.358, 8.066, 9.077], [1.112, 4.947, 7.53], [1.286, 8.006, 5.882], [9.854, 1.68, 10.26], [3.65, 2.155, 10.316], [4.82, 10.1, 5.917], [6.773, 6.34, 7.315], [8.769, 4.692, 13.916], [10.113, 7.647, 9.648], [9.26, 3.594, 5.831], [5.319, 1.043, 6.407], [2.699, 2.997, 9.296], [2.271, 8.916, 12.309], [3.058, 1.248, 11.625], [9.29, 6.03, 7.512], [9.034, 8.709, 5.803], [0.013, 8.662, 5.154], [8.076, 6.075, 6.431], [2.578, 8.879, 5.494], [1.52, 6.485, 5.405], [8.101, 0.973, 5.906], [4.261, 7.744, 13.21], [1.273, 7.696, 12.488], [9.393, 7.472, 11.096], [7.949, 8.106, 10.897], [3.565, 8.89, 7.923], [4.25, 2.17, 6.011], [2.814, 2.047, 12.946], [5.761, 8.906, 11.793], [7.265, 6.221, 23.93], [2.636, 4.631, 20.774], [4.553, 6.458, 24.03], [7.537, 9.549, 19.351], [10.495, 4.482, 16.243], [7.621, 9.901, 17.431], [4.272, 5.69, 15.203], [4.67, 2.555, 24.069], [8.577, 1.106, 24.072], [4.749, 3.801, 17.522], [9.882, 2.452, 18.028], [9.475, 6.192, 20.348], [0.722, 9.271, 18.445], [7.334, 8.148, 23.243], [1.771, 4.414, 22.46], [5.631, 8.171, 24.462], [0.351, 4.338, 24.049], [7.642, 4.656, 16.698], [8.587, 2.057, 15.536], [3.977, 5.838, 17.135], [1.479, 2.839, 19.216], [8.417, 1.294, 17.346], [8.713, 2.174, 21.68], [5.901, 8.47, 19.856], [9.927, 9.928, 23.865], [3.641, 6.577, 19.34], [5.462, 6.484, 19.995], [7.44, 5.464, 20.601], [0.52, 4.363, 18.119], [8.394, 8.906, 24.636], [8.68, 7.031, 22.098], [9.543, 5.958, 23.623], [6.06, 2.805, 22.636], [3.453, 3.557, 19.336], [3.084, 2.965, 22.987], [5.263, 6.245, 22.215], [0.999, 11.154, 20.73], [2.699, 5.871, 23.466], [3.348, 0.847, 24.229], [8.852, 9.862, 22.154], [6.755, 4.727, 22.481], [6.952, 2.208, 18.11], [3.626, 10.283, 21.913], [2.681, 7.358, 16.92], [10.626, 7.618, 24.109], [4.542, 9.785, 23.699], [6.538, 4.122, 18.253], [10.507, 9.504, 20.232], [5.0, 4.505, 24.544], [5.861, 0.866, 24.189], [8.388, 4.145, 23.528], [0.331, 5.917, 21.975], [1.368, 8.033, 20.758], [2.199, 7.893, 18.744], [9.712, 4.242, 19.85], [9.754, 2.65, 23.406], [2.475, 4.642, 17.757], [0.575, 1.2, 24.016], [8.931, 8.143, 19.74], [10.179, 2.192, 20.082], [7.197, 0.965, 22.563], [4.627, 10.391, 20.2], [5.299, 4.354, 20.03], [3.246, 8.198, 23.925], [2.056, 1.069, 22.496], [0.359, 6.324, 18.797], [1.663, 7.676, 22.718], [6.168, 9.619, 22.296], [0.7, 2.746, 21.935], [5.858, 6.183, 18.036], [1.205, 9.644, 22.832], [3.933, 1.66, 19.762], [6.73, 7.432, 14.58], [10.166, 7.47, 16.09], [0.048, 1.154, 13.424], [8.895, 3.904, 15.603], [5.093, 2.88, 14.478], [6.585, 11.045, 20.358], [10.226, 8.249, 12.272], [2.337, 0.85, 17.068], [9.165, 10.92, 19.425], [1.373, 6.493, 11.356], [3.481, 9.415, 18.948], [5.596, 4.848, 10.8], [9.044, 5.996, 11.647], [3.253, 6.363, 13.869]]}, "run_times": ["melt and quench of 2 cells with the learned potential PET-MAD, 64 runs (158 atoms): 3,193 to 6,081 s each on 4 vCPUs (AMD EPYC).", "r²SCAN relaxation, 125 runs (158 atoms): 126 to 1,366 s each on 16 vCPUs (AMD EPYC, Intel Xeon).", "HSE06 single point, 4 runs (158 atoms): 643 to 978 s each on 16 vCPUs (AMD EPYC, Intel Xeon)."]}